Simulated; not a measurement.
{"formula": "AgIO3", "space_group": "Pbca", "property": "relaxed structure and ground state", "method": {"name": "r²SCAN+rVV10", "program": "dft", "spin_orbit_shift_from": {"band gap": "r²SCAN+rVV10+SOC", "formation energy": "r²SCAN+rVV10+SOC"}, "in_general": "The crystal is relaxed with density functional theory in a plane-wave PAW code, using r²SCAN+rVV10, with spin. That is r²SCAN, a meta-GGA functional, with the nonlocal rVV10 term for dispersion forces. DFT starts from a learned potential's guess (PET-MAD or PET-OMat) where that lies near the starting structure, and from the starting structure too where the guess goes far. A few collinear magnetic orders are tried wherever a moment survives, and the relaxation keeps the starting symmetry unless such an order lowers it. All this is at 0 K, for perfectly ordered crystals, without zero-point energy, spin–orbit coupling or a Hubbard U."}, "values": {"volume_Å3_per_atom": 15.04, "density_g_per_cm3": 6.24, "formation_energy_eV_per_atom": -0.367, "cohesive_energy_eV_per_atom": 3.0, "band_gap_eV": 2.68, "least_direct_gap_eV": 2.7, "formation_energy_with_spin_orbit_eV_per_atom": -0.353, "band_gap_with_spin_orbit_eV": 2.62, "magnetic_order": "none"}, "structure": {"cell": {"a": 5.367, "b": 7.411, "c": 15.127}, "sites": [["Ag", "8c", 0.2399, 0.1543, 0.2109], ["I", "8c", 0.2243, 0.5969, 0.9189], ["O", "8c", 0.0133, 0.7099, 0.4137], ["O", "8c", 0.0164, 0.5778, 0.0878], ["O", "8c", 0.1719, 0.0968, 0.8037]], "relaxed_in": "r²SCAN+rVV10", "starting_structure": "a calculated one from the Materials Project", "before_relaxation": {"space_group": "Pca2_1", "cell": {"a": 15.531, "b": 7.364, "c": 5.798}, "sites": [["Ag", "4a", 0.2039, 0.096, 0], ["Ag", "4a", 0.2084, 0.6339, 0.0308], ["I", "4a", 0.0837, 0.8596, 0.5249], ["I", "4a", 0.0894, 0.3648, 0.4359], ["O", "4a", 0.0824, 0.1827, 0.216], ["O", "4a", 0.0825, 0.5629, 0.2411], ["O", "4a", 0.0895, 0.0592, 0.7165], ["O", "4a", 0.0985, 0.6749, 0.7354], ["O", "4a", 0.1958, 0.867, 0.4099], ["O", "4a", 0.2065, 0.3626, 0.4809]]}}, "notes_on_the_results": {"notes": ["Relaxed AgIO₃: space group Pbca, 40 atoms in the primitive cell, 15.04 Å³ per atom, 6.24 g/cm³", "The crystal began in space group Pca2_1 with 40 atoms in the primitive cell, and ended within 0.03 Å of this higher symmetry.", "Neighbours: Ag has 6 O (4 at 2.34 to 2.38 and 2 at 2.90 to 2.97 Å) and 2 Ag at 2.93 Å [2 more O at 3.37 to 3.39 Å]. I has 3 O at 1.83 Å [IO₃ trigonal pyramid]. O1 has 1 I at 1.83 Å and 1 Ag at 2.36 Å (I–O–Ag 122°). O2 has 1 I at 1.83 Å and 1 Ag at 2.34 Å (I–O–Ag 127°). O3 has 1 I at 1.83 Å and 4 Ag (2 at 2.35 to 2.38 and 2 at 2.90 to 2.97 Å).", "The strongest bonds, judged by their lengths, form layers, and the shortest contact between those is I–O at 2.79 Å.", "DFT ends in this structure both from the starting structure and from a learned potential's guess.", "Formation energy: −0.367 eV per atom, from fcc Ag (space group Fm-3m), solid I₂ (space group Cmce) and O₂ molecules.", "Magnetism: no moments survive from a start with parallel spins.", "Band gap (r²SCAN+rVV10): 2.68 eV, indirect, from a point near k = (0, 0.27, 0) to Γ. At their nearest, the two edges' k-points lie 0.23 Å⁻¹ apart. The least direct gap is 2.70 eV, at Γ. Here k is in the reciprocal axes of the conventional cell.", "Band gap in r²SCAN+rVV10, with spin–orbit coupling: 2.62 eV, against 2.68 eV without it. With it the least direct gap is 2.66 eV.", "In r²SCAN+rVV10 the coupling raises the formation energy by 0.014 eV per atom, to −0.353."]}, "run_times": {"this_calculation": ["The learned potential PET-MAD, first guess at the structure, which DFT may not use (40 atoms): 17 s on 4 vCPUs (AMD EPYC).", "r²SCAN+rVV10 single point, 2 runs (40 atoms, 18 k-points, spin-polarised): 27 to 28 s each on 16 vCPUs (AMD EPYC).", "r²SCAN+rVV10 single point (40 atoms, 12 k-points): 48 s on 4 vCPUs (Intel Xeon).", "r²SCAN+rVV10 relaxation, 5 runs (40 atoms): from 13 s (18 k-points, 2 steps) to 41 s (18 k-points, 10 steps) on 16 vCPUs (AMD EPYC), summing to 2.0 min.", "r²SCAN+rVV10 single point with band energies, 2 runs (40 atoms, 18 k-points): 16 s (bands at 11 k-points) and 36 s (bands at 49 k-points) on 16 vCPUs (AMD EPYC).", "r²SCAN+rVV10+SOC single point with band energies (40 atoms, 12 k-points, bands at 13 k-points): 53 s on 16 vCPUs (AMD EPYC).", "Together these used 79 vCPU-minutes."]}}